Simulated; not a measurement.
{"formula": "TiPt6Cu3", "space_group": "P2_1/m", "property": "relaxed structure and formation energy", "method": {"name": "r²SCAN", "program": "our DFT code", "known_error": "On alloys and other crystals with few anions or none in our tests, it missed measured formation enthalpies by 0.05 eV per atom and volumes by 1.5% on average. Its competing phases and elements may have used any of our builds. Put on one zero, their energies agreed within 0.13 meV per atom in nine of ten, but about one magnetic run in fifty ended in another state."}, "notes": ["A learned potential took the relaxation's first steps, and DFT finished it. No distortion of lower symmetry was looked for, except any that an order of spins or orbitals brings, so the crystal may be unstable against one.", "The values with spin–orbit coupling rest on a further run, with no atom moved. All the others leave it out. In our tests on six compounds, our DFT code and VASP differed by 0.01 eV per atom on average in the coupling's effect on the formation energy.", "The hull is built from a list of measured and predicted phases of these elements, in the same method. Most of those were relaxed by a learned potential and then loosely by DFT, which in a few left the potential's cell as it was.", "In our tests the cohesive energies of 22 transition metals missed by 0.4 eV per atom on average, and a compound carries its elements' errors in proportion.", "The states at the Fermi level are averaged over about 0.1 eV.", "A label such as Pt1 counts that element's sites, in the structure's order.", "The formation energy is relative to ω-Ti (lower in r²SCAN than its usual form), fcc Pt and fcc Cu.", "Our list of phases has no other structure of this formula, so none was compared."], "structure": {"cell": {"a": 8.347, "b": 3.9, "c": 8.748, "beta": 93.4}, "sites": [["Ti", "2e", 0.0643, 0.25, 0.3827], ["Pt", "2e", 0.1462, 0.25, 0.6957], ["Pt", "2e", 0.3662, 0.25, 0.3085], ["Pt", "2e", 0.5439, 0.25, 0.8995], ["Pt", "2e", 0.7478, 0.25, 0.492], ["Pt", "2e", 0.8443, 0.25, 0.793], ["Pt", "2e", 0.9445, 0.25, 0.0981], ["Cu", "2e", 0.2542, 0.25, 0.0013], ["Cu", "2e", 0.4465, 0.25, 0.6045], ["Cu", "2e", 0.6526, 0.25, 0.1937]], "relaxed_in": "r²SCAN", "before_relaxation": {"source": "a calculated one from the Alexandria database", "space_group": "P2_1/m", "cell": {"a": 8.438, "b": 3.933, "c": 8.829, "beta": 93.33}, "sites": [["Ti", "2e", 0.0634, 0.25, 0.3829], ["Pt", "2e", 0.1459, 0.25, 0.695], ["Pt", "2e", 0.3643, 0.25, 0.3081], ["Pt", "2e", 0.5447, 0.25, 0.8997], ["Pt", "2e", 0.7492, 0.25, 0.4923], ["Pt", "2e", 0.8453, 0.25, 0.793], ["Pt", "2e", 0.9442, 0.25, 0.0985], ["Cu", "2e", 0.2541, 0.25, 0.0013], ["Cu", "2e", 0.4471, 0.25, 0.6037], ["Cu", "2e", 0.6518, 0.25, 0.1944]]}}, "values": {"formation_energy_eV_per_atom": -0.444, "energy_above_hull_meV_per_atom": 39, "cohesive_energy_eV_per_atom": 5.49, "band_gap_eV": 0.0, "states_at_fermi_level_per_eV_per_atom": 0.53, "unenhanced_sommerfeld_coefficient_mJ_per_K2_per_mol_of_atoms": 1.25, "density_g_per_cm3": 16.46, "volume_Å3_per_atom": 14.21, "magnetic_order": "none", "formation_energy_with_spin_orbit_eV_per_atom": -0.426, "band_gap_with_spin_orbit_eV": 0.0, "states_at_fermi_level_with_spin_orbit_per_eV_per_atom": 0.55, "dimensions_of_bonding": 3, "is_polar": false, "nearest_neighbours_Å": {"Pt–Cu": 2.59, "Ti–Pt": 2.62}, "neighbours": {"Ti": "10 Pt at 2.62 to 2.86 Å and 2 Ti at 3.07 Å [cuboctahedron]", "Pt1": "4 Cu (1 at 2.68, 2 at 2.71 and 1 at 2.77 Å), 3 Ti (2 at 2.69 and 1 at 2.78 Å) and 5 Pt (1 at 2.71, 2 at 2.73 and 2 at 2.79 Å) [cuboctahedron]", "Pt2": "5 Cu at 2.59 to 2.79 Å, 1 Ti at 2.64 Å and 6 Pt (2 at 2.74, 2 at 2.80 and 2 at 2.82 Å) [cuboctahedron]", "Pt3": "7 Cu at 2.63 to 2.69 Å and 5 Pt (1 at 2.73, 2 at 2.75 and 2 at 2.80 Å) [cuboctahedron]", "Pt4": "4 Cu (2 at 2.64, 1 at 2.68 and 1 at 2.75 Å), 3 Ti (2 at 2.69 and 1 at 2.86 Å) and 5 Pt (1 at 2.71, 2 at 2.73 and 2 at 2.82 Å) [cuboctahedron]", "Pt5": "2 Ti at 2.62 Å, 8 Pt at 2.71 to 2.76 Å and 2 Cu at 2.81 Å [cuboctahedron]", "Pt6": "4 Cu (1 at 2.62, 2 at 2.67 and 1 at 2.77 Å), 1 Ti at 2.63 Å and 7 Pt (1 at 2.75, 2 at 2.76 and 4 at 2.79 Å) [cuboctahedron]", "Cu1": "10 Pt at 2.63 to 2.81 Å and 2 Cu at 2.73 Å [cuboctahedron]", "Cu2 and Cu3": "8 Pt at 2.59 to 2.75 Å and 4 Cu at 2.73 to 2.85 Å [cuboctahedron]"}, "shortest_distances_of_other_pairs_Å": {"Ti–Cu": 3.63}, "lowest_mixture_of_other_formulas": [{"formula": "TiPt6Cu5", "space_group": "Cmmm", "share_of_atoms": 0.4, "formation_energy_eV_per_atom": -0.426, "structure_is_from": "Alexandria"}, {"formula": "Ti2Pt9Cu", "space_group": "P4/mmm", "share_of_atoms": 0.4, "formation_energy_eV_per_atom": -0.691, "structure_is_from": "Alexandria"}, {"formula": "PtCu", "space_group": "R-3m", "share_of_atoms": 0.2, "formation_energy_eV_per_atom": -0.184, "structure_is_from": "the Materials Project"}], "energy_above_that_mixture_meV_per_atom": 39}, "notes_on_the_results": {"notes": ["No lower state came from starting with parallel or opposed spins."]}, "run_times": {"relaxation_and_ground_state": ["The learned potential PET-MAD, first guess at the structure, which DFT may not use (20 atoms): 15 s on 4 vCPUs (AMD EPYC).", "Our DFT code, r²SCAN single point (20 atoms, 36 k-points, spin-polarised): 57 s on 4 vCPUs (Intel Xeon).", "Our DFT code, r²SCAN single point, 14 runs (20 atoms): from 12 s (108 k-points, light settings) to 50 s (108 k-points, spin-polarised, light settings) on 16 vCPUs, summing to 7.5 min.", "Our DFT code, r²SCAN relaxation, 2 runs (20 atoms): 53 s (140 k-points, 6 steps) and 75 s (330 k-points, 4 steps) on 16 vCPUs (Intel Xeon).", "Our DFT code, r²SCAN single point with band energies (20 atoms, 160 k-points, bands at 226 k-points): 33 s on 16 vCPUs (AMD EPYC).", "Our DFT code, r²SCAN single point with density of states (20 atoms, 72 k-points, 576-point k-mesh for the density of states): 27 s on 16 vCPUs (Intel Xeon).", "Our DFT code, r²SCAN+SOC single point with density of states (20 atoms, 72 k-points, 576-point k-mesh for the density of states): 3.0 min on 16 vCPUs (Intel Xeon).", "Together these used 3.7 vCPU-hours."]}}